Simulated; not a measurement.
{"formula": "LiCrSi2O6", "space_group": "C2/c", "property": "lattice thermal conductivity", "of": {"temperature_K": 300}, "method": {"name": "harmonic phonons by finite displacements in r²SCAN+U", "program": "Our DFT code for the forces and phonopy 4.13 for the interpolation, with our own scripts for the force constants and sums", "known_error": "In our tests of r²SCAN, 11 of 136 crystals with a measured structure had an imaginary mode, and in 7 crystals whose lowest mode was at 20i to 73i cm⁻¹, VASP's lay within 9 cm⁻¹ of it."}, "notes": ["Wavevectors q are in the reciprocal axes of the conventional cell.", "The remaining notes are on the crystal's structure and ground state.", "In our tests on oxides, the gap in r²SCAN with a U missed measured ones by 0.5 eV on average, and was about as often too wide as too narrow.", "r²SCAN+U can choose the wrong magnetic order, or give one to a crystal that really has none."], "caution": "The crystal's structure or ground state is in some doubt; see the notes after the results.", "structure": {"cell": {"a": 9.579, "b": 8.604, "c": 5.282, "beta": 110.29}, "sites": [["Li", "4e", 0, 0.242, 0.25], ["Cr", "4e", 0, 0.5914, 0.25], ["Si", "8f", 0.2008, 0.0916, 0.7365], ["O", "8f", 0.1161, 0.4143, 0.1477], ["O", "8f", 0.1305, 0.2614, 0.6694], ["O", "8f", 0.1425, -0.0022, 0.4515]], "relaxed_in": "r²SCAN+U (U = 1 eV on Cr)", "starting_structure": "a calculated one from the Materials Project"}, "values": {"conductivity_W_per_m_K": null}, "ground_state": {"method": "r²SCAN+U", "program": "our DFT code", "energy_above_hull_meV_per_atom": 0, "magnetic_order": "antiferromagnetic", "kind_of_order_is_decided_in_this_method": false}, "notes_on_the_results": {"notes": ["No conductivity was calculated, since the Boltzmann equation needs every phonon to be real.", "There are imaginary modes at 1 of the 6 wavevectors that were calculated. The lowest calculated mode is 54i cm⁻¹ at the zone-boundary point q = (1, 0, 0). It has 85% of its kinetic energy on O. O moves furthest. So the crystal would distort at 0 K, unless zero-point motion prevents it. Heat can make such a structure stable, which harmonic phonons can't show.", "The remaining notes are on the crystal's structure and ground state.", "The magnetic order is undecided, since the lowest states are too close to rank with confidence.", "The gap depends on the order: in r²SCAN+U and on the same k-points, another state, with a net moment of 3.0 μB per formula unit, has a gap that is 0.30 eV narrower."]}, "run_times": {"this_property": ["Our DFT code, r²SCAN+U single point, 139 runs (spin-polarised): from 12 s (20 atoms, 64 k-points) to 34 s (40 atoms, 32 k-points) on 16 vCPUs (AMD EPYC), summing to 57 min.", "Our DFT code, PBEsol+U single point (20 atoms, 48 k-points, spin-polarised): 18 s on 4 vCPUs (AMD EPYC).", "Our DFT code, PBEsol+U single point (20 atoms, 196 k-points, spin-polarised): 16 s on 16 vCPUs (AMD EPYC).", "Our DFT code, PBEsol+U relaxation (20 atoms, 48 k-points, spin-polarised, 6 steps): 14 s on 16 vCPUs (AMD EPYC).", "Our DFT code, PBEsol+U single point with band energies, 3 runs (20 atoms, 196 k-points, spin-polarised): from 22 s (bands at 38 k-points) to 49 s (bands at 102 k-points) on 16 vCPUs (AMD EPYC), summing to 1.7 min.", "Our DFT code, PBEsol+U DFPT permittivity and Born charges with their ground state (20 atoms, 48 k-points, further k-points of its own for the field's response, spin-polarised): 39 s on 16 vCPUs (AMD EPYC).", "phonopy, phonon spectrum and thermal properties from given force constants (20 atoms): 7 s on 4 vCPUs (AMD EPYC).", "phonopy, phonon density of states from given force constants (20 atoms): 4 s on 4 vCPUs (AMD EPYC).", "Together these used 16 vCPU-hours."]}}